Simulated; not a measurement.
{"material": "amorphous SiO₂/largely crystalline HfO₂ with an oxide layer of 75% Mg and 25% Ta", "family": "dipole layers between amorphous silica and largely crystalline hafnia", "design": {"dopant": "Mg", "codopant": "Ta", "share": 25}, "added_cations_1e14_per_cm2": {"Mg": 5.44, "Ta": 1.81}, "method": "Learned potentials made this structure. NEP89 quenched the two films, and PET-MAD relaxed them, and then, with every mass set to 25 u, melted the middle of the stack at 5000 K, held it at 3200 K for 4.5 ps, cooled it to 1400 K in 9 ps and then to 100 K, and relaxed it. r²SCAN at 500 eV (PAW, Γ point, dipole correction) then relaxed it for up to 12 steps, towards 0.12 eV/Å. Atoms tagged 0 stayed where the potentials put them, and those tagged 2 moved as one body. The undoped stacks' and crystalline oxides' values were calculated beforehand in the DFT code, with the same PAW files. A threshold shift is the vacuum step of a blank, which is the same stack with a layer of HfO₂, less this stack's.", "check_against_measurements": "This method missed its check: for six elements, differences between mean shifts were 0.32 V off, where 0.25 was allowed and predicting no change gives 0.44. That supports a large change's direction, and not its size. The other quantities are unchecked.", "limits": "There is no silicon channel, gate metal or fixed charge, and the layer was put at the interface by hand. The potentials have no explicit long-range electrostatics. PET-MAD's energies favour large dipoles more than r²SCAN's do, so it probably exaggerates differences between layers. The slab's free faces can set its gap. The melt's height is fixed by an assumed volume for each oxide, which the added thickness mostly repeats.", "note": "This is one small glass. Its step scatters from glass to glass by 0.6 to 1.2 V, depending on the layer, so only the mean of many is a prediction. A state's shares are as the DFT code divides it among the atoms, and another division would give other shares.", "zero_of_the_shifts": "The blank only adds HfO₂ to HfO₂, which should shift nothing, yet its vacuum step lies 0.26 ± 0.05 V from that of the stack with no layer, for an unknown cause. So the zero of these shifts is unsure by about that much, and those from the blank were mostly more negative than the measured ones.", "threshold_shift_of_all_cells_V": {"mean": -0.267, "standard_error": 0.081, "cells": 128, "mean_from_the_stack_with_no_layer": -0.003}, "r2SCAN": {"vacuum_step_hafnia_less_silica_eV": -2.182, "slab_gap_eV": 3.81, "highest_filled_state_shares": {"Si": 0.04, "O": 0.94, "Hf": 0.0, "Mg": 0.01, "Ta": 0.0}, "lowest_empty_state_shares": {"Si": 0.0, "O": 0.4, "Hf": 0.6, "Mg": 0.0, "Ta": 0.0}, "threshold_shift_V": 0.387, "largest_force_left_eV_per_angstrom": 0.116, "dopants": {"Mg": {"effective_coordination_number": 4.09, "oxygen_bond_angstrom": 1.981, "share_of_its_oxygens_on_Si": 0.29, "share_of_its_oxygens_on_Hf": 0.75}, "Ta": {"effective_coordination_number": 4.84, "oxygen_bond_angstrom": 1.914, "share_of_its_oxygens_on_Si": 0.11, "share_of_its_oxygens_on_Hf": 0.78}}, "Si_O_Si_bridges": 44, "oxygens_on_one_Si": 8, "O_O_bonds": 0}, "structure_from_the_learned_potentials": {"cell_angstrom": [10.5, 10.5, 28.0], "elements": "Si O O Si O O Si O O O O O O O O O O O Si Si O Si O O O O Si Si O O Si O O Si Si O Si O Si Si O O O O Si Si O O O O O O O Si Si O O O Si Si Si O O Si O O O Si O O O Si O O O O Hf O O O O Hf O O O O Hf O O O O O O Hf O Hf O O Hf O O O O Hf Hf Hf Hf Hf O Hf Hf Hf Hf O Hf Hf Hf O Hf O O O O Hf O Hf O O O O O O O O O O Hf O O Hf O Hf O O O O O Mg O O O Ta Mg O O Mg Mg O Mg Ta Mg O O", "tags": "0010011010001101100100001001101110110010011110000110110111001001011101011112112111121122221212222122122211212111212211221112211122121222112221121111111111111111111", "positions_angstrom": [[9.808, 4.388, 5.835], [6.827, 3.411, 7.628], [9.938, 7.081, 11.82], [0.954, 9.727, 6.282], [6.502, 7.398, 5.286], [4.877, 6.929, 9.766], [3.002, 4.491, 9.012], [2.878, 5.903, 8.191], [8.485, 7.591, 9.621], [0.759, 0.532, 5.296], [5.803, 4.938, 5.838], [9.678, 7.114, 7.29], [1.948, 6.982, 11.241], [4.642, 0.705, 11.29], [9.866, 4.404, 7.449], [2.843, 8.257, 8.863], [9.973, 1.102, 11.824], [4.779, 7.23, 7.123], [6.358, 0.833, 6.27], [8.746, 0.37, 11.004], [8.28, 4.0, 5.44], [10.03, 7.358, 5.727], [0.396, 3.266, 5.342], [7.738, 0.859, 7.169], [6.173, 4.683, 9.906], [0.888, 8.255, 5.601], [6.811, 3.658, 6.032], [9.574, 8.167, 10.648], [2.867, 9.368, 11.096], [4.859, 0.7, 6.986], [10.495, 4.224, 8.97], [9.365, 6.355, 14.793], [3.574, 4.824, 10.542], [3.263, 0.778, 7.42], [5.836, 3.462, 8.89], [0.214, 5.69, 9.771], [3.914, 7.117, 8.466], [10.159, 9.804, 7.304], [5.931, 1.692, 11.252], [6.037, 6.415, 6.481], [4.265, 3.652, 8.447], [0.823, 9.505, 12.92], [6.035, 2.089, 9.677], [1.592, 3.733, 8.899], [0.624, 5.963, 11.336], [0.844, 1.93, 6.147], [7.196, 6.24, 7.64], [6.655, 10.052, 5.289], [10.175, 5.834, 5.16], [1.961, 1.177, 11.526], [9.636, 3.328, 9.944], [2.39, 1.992, 6.71], [0.456, 8.686, 9.961], [3.181, 0.45, 10.699], [7.415, 8.677, 5.683], [8.856, 9.32, 11.513], [0.797, 1.377, 14.078], [3.137, 0.771, 9.085], [9.21, 0.554, 7.816], [8.287, 7.394, 8.058], [0.865, 0.608, 12.615], [6.299, 2.237, 5.425], [8.869, 8.301, 5.039], [2.013, 8.285, 10.244], [10.222, 1.77, 7.347], [5.597, 5.904, 12.121], [7.323, 0.863, 11.509], [5.042, 5.562, 10.652], [7.6, 8.695, 7.326], [8.999, 0.397, 9.414], [2.43, 9.941, 6.95], [5.393, 6.389, 13.644], [1.211, 0.75, 16.83], [4.692, 8.397, 17.921], [6.095, 5.755, 19.329], [6.213, 9.118, 22.95], [9.291, 2.42, 15.163], [2.772, 0.183, 19.284], [2.715, 9.12, 22.952], [10.191, 2.7, 18.798], [9.168, 7.601, 18.242], [2.853, 9.318, 17.68], [3.54, 2.54, 15.247], [4.46, 6.715, 20.947], [8.802, 2.979, 13.367], [4.092, 5.72, 16.992], [4.458, 2.717, 22.524], [9.711, 6.679, 22.908], [0.962, 9.439, 21.138], [2.712, 3.866, 22.961], [7.784, 3.769, 18.477], [6.209, 1.424, 22.894], [6.272, 0.894, 18.9], [2.712, 0.054, 21.418], [0.954, 1.469, 20.939], [6.214, 0.055, 21.421], [4.458, 1.464, 20.938], [7.368, 5.903, 16.891], [9.713, 0.059, 21.424], [9.713, 9.122, 22.956], [9.961, 5.403, 19.347], [4.463, 9.437, 21.132], [7.962, 1.468, 20.942], [4.463, 7.971, 22.528], [0.965, 1.173, 18.741], [7.883, 7.414, 15.711], [0.959, 2.717, 22.528], [0.696, 7.124, 18.824], [6.206, 3.866, 22.951], [9.372, 9.577, 17.253], [8.297, 1.883, 18.774], [8.04, 5.895, 18.776], [7.964, 7.971, 22.529], [2.591, 7.835, 19.027], [6.21, 5.306, 21.427], [2.71, 5.306, 21.434], [4.223, 6.581, 18.774], [9.424, 8.868, 15.393], [0.962, 7.973, 22.533], [9.71, 1.426, 22.899], [0.888, 6.163, 17.056], [8.794, 1.064, 16.913], [2.388, 4.903, 15.015], [9.712, 5.309, 21.435], [7.965, 6.717, 20.946], [2.535, 0.874, 15.257], [9.606, 0.19, 19.249], [4.121, 0.479, 17.101], [7.962, 4.191, 21.141], [7.966, 9.44, 21.136], [2.553, 5.399, 19.351], [2.712, 6.678, 22.905], [10.407, 3.905, 15.682], [2.708, 1.424, 22.889], [0.961, 4.192, 21.146], [6.215, 6.675, 22.899], [2.635, 8.6, 13.748], [0.747, 9.012, 17.974], [4.457, 4.188, 21.136], [7.96, 2.72, 22.528], [9.709, 3.868, 22.96], [4.271, 1.839, 18.602], [2.424, 2.657, 18.659], [0.958, 6.72, 20.951], [0.598, 4.746, 12.329], [5.348, 4.922, 14.514], [2.566, 9.165, 15.69], [6.902, 3.456, 13.68], [4.909, 3.291, 17.341], [1.232, 7.178, 14.225], [7.453, 3.04, 15.512], [3.97, 4.306, 15.74], [1.079, 4.095, 19.011], [4.088, 7.275, 13.77], [3.22, 10.499, 13.667], [6.7, 4.029, 16.927], [9.935, 3.231, 11.826], [6.66, 7.205, 14.206], [10.083, 8.096, 13.659], [0.608, 5.664, 15.298], [5.866, 9.917, 17.571], [7.404, 8.998, 16.94], [5.81, 2.857, 12.3]]}, "structure_after_r2SCAN": {"cell_angstrom": [10.5, 10.5, 28.0], "elements": "Si O O Si O O Si O O O O O O O O O O O Si Si O Si O O O O Si Si O O Si O O Si Si O Si O Si Si O O O O Si Si O O O O O O O Si Si O O O Si Si Si O O Si O O O Si O O O Si O O O O Hf O O O O Hf O O O O Hf O O O O O O Hf O Hf O O Hf O O O O Hf Hf Hf Hf Hf O Hf Hf Hf Hf O Hf Hf Hf O Hf O O O O Hf O Hf O O O O O O O O O O Hf O O Hf O Hf O O O O O Mg O O O Ta Mg O O Mg Mg O Mg Ta Mg O O", "tags": "0010011010001101100100001001101110110010011110000110110111001001011101011112112111121122221212222122122211212111212211221112211122121222112221121111111111111111111", "positions_angstrom": [[9.808, 4.388, 5.835], [6.827, 3.411, 7.628], [9.943, 7.2, 11.764], [0.954, 9.727, 6.282], [6.502, 7.398, 5.286], [4.882, 6.948, 9.756], [3.004, 4.496, 9.016], [2.878, 5.903, 8.191], [8.467, 7.665, 9.615], [0.759, 0.532, 5.296], [5.803, 4.938, 5.838], [9.678, 7.114, 7.29], [1.937, 7.032, 11.169], [4.652, 0.68, 11.236], [9.866, 4.404, 7.449], [2.869, 8.287, 8.851], [9.931, 1.268, 11.748], [4.779, 7.23, 7.123], [6.358, 0.833, 6.27], [8.721, 0.466, 10.992], [8.28, 4.0, 5.44], [10.03, 7.358, 5.727], [0.396, 3.266, 5.342], [7.738, 0.859, 7.169], [6.179, 4.696, 9.886], [0.888, 8.255, 5.601], [6.811, 3.658, 6.032], [9.567, 8.276, 10.602], [2.814, 9.435, 11.092], [4.859, 0.7, 6.986], [10.492, 4.246, 8.959], [9.266, 6.754, 14.631], [3.583, 4.847, 10.539], [3.263, 0.778, 7.42], [5.838, 3.468, 8.881], [0.187, 5.713, 9.757], [3.914, 7.117, 8.466], [10.159, 9.804, 7.304], [5.898, 1.715, 11.228], [6.037, 6.415, 6.481], [4.265, 3.652, 8.447], [0.81, 9.77, 12.83], [6.042, 2.094, 9.657], [1.588, 3.751, 8.914], [0.594, 6.062, 11.302], [0.844, 1.93, 6.147], [7.196, 6.24, 7.64], [6.655, 10.052, 5.289], [10.175, 5.834, 5.16], [1.954, 1.323, 11.371], [9.604, 3.362, 9.909], [2.39, 1.992, 6.71], [0.452, 8.769, 9.906], [3.178, 0.506, 10.66], [7.415, 8.677, 5.683], [8.886, 9.42, 11.524], [0.814, 1.722, 13.88], [3.145, 0.792, 9.06], [9.21, 0.554, 7.816], [8.287, 7.394, 8.058], [0.853, 0.852, 12.488], [6.299, 2.237, 5.425], [8.869, 8.301, 5.039], [2.001, 8.342, 10.2], [10.222, 1.77, 7.347], [5.651, 5.974, 12.07], [7.297, 0.914, 11.529], [5.052, 5.581, 10.625], [7.6, 8.695, 7.326], [8.967, 0.398, 9.406], [2.43, 9.941, 6.95], [5.357, 6.671, 13.498], [1.161, 1.156, 16.619], [4.563, 8.857, 17.704], [5.951, 6.252, 19.095], [6.063, 9.654, 22.707], [9.144, 2.738, 15.008], [2.622, 0.69, 19.058], [2.564, 9.657, 22.709], [10.034, 3.188, 18.525], [9.032, 8.033, 17.982], [2.704, 9.78, 17.484], [3.549, 2.902, 15.006], [4.309, 7.251, 20.704], [8.629, 3.162, 13.198], [3.945, 6.142, 16.787], [4.308, 3.254, 22.281], [9.561, 7.215, 22.666], [0.811, 9.976, 20.896], [2.561, 4.402, 22.718], [7.615, 4.226, 18.251], [6.059, 1.961, 22.652], [6.123, 1.322, 18.715], [2.562, 0.591, 21.175], [0.803, 2.006, 20.696], [6.063, 0.592, 21.179], [4.307, 2.001, 20.695], [7.239, 6.359, 16.666], [9.562, 0.595, 21.182], [9.563, 9.659, 22.713], [9.814, 5.876, 19.12], [4.312, 9.974, 20.89], [7.812, 2.005, 20.699], [4.313, 8.508, 22.285], [0.831, 1.688, 18.488], [7.784, 7.852, 15.499], [0.809, 3.253, 22.286], [0.589, 7.554, 18.577], [6.056, 4.402, 22.708], [9.246, 9.985, 17.048], [8.143, 2.356, 18.534], [7.896, 6.35, 18.543], [7.814, 8.508, 22.286], [2.463, 8.311, 18.824], [6.059, 5.842, 21.184], [2.56, 5.843, 21.191], [4.091, 7.062, 18.531], [9.333, 9.3, 15.185], [0.812, 8.51, 22.29], [9.559, 1.963, 22.656], [0.761, 6.476, 16.86], [8.654, 1.468, 16.707], [2.253, 5.193, 14.845], [9.561, 5.845, 21.192], [7.814, 7.254, 20.703], [2.536, 1.244, 15.051], [9.485, 0.675, 19.015], [4.004, 0.919, 16.881], [7.812, 4.728, 20.898], [7.815, 9.976, 20.893], [2.378, 5.905, 19.113], [2.562, 7.214, 22.662], [10.247, 4.241, 15.488], [2.557, 1.96, 22.646], [0.81, 4.729, 20.904], [6.064, 7.212, 22.656], [2.602, 8.886, 13.609], [0.617, 9.418, 17.726], [4.307, 4.725, 20.893], [7.809, 3.256, 22.285], [9.559, 4.404, 22.718], [4.132, 2.281, 18.396], [2.292, 3.155, 18.392], [0.807, 7.256, 20.708], [0.529, 4.898, 12.362], [5.311, 5.267, 14.454], [2.497, 9.512, 15.517], [6.753, 3.706, 13.515], [4.794, 3.719, 17.162], [1.175, 7.485, 14.074], [7.34, 3.408, 15.362], [3.85, 4.673, 15.583], [0.929, 4.593, 18.721], [4.018, 7.509, 13.539], [3.212, 10.789, 13.511], [6.561, 4.511, 16.671], [9.88, 3.393, 11.778], [6.574, 7.588, 13.998], [10.021, 8.422, 13.515], [0.488, 5.975, 15.094], [5.74, 10.36, 17.343], [7.271, 9.438, 16.702], [5.687, 2.91, 12.224]]}, "run_times": ["melt and quench of 2 cells with the learned potential PET-MAD, 64 runs (163 atoms): 2,509 to 5,820 s each on 4 vCPUs (AMD EPYC, Intel Xeon).", "r²SCAN relaxation, 128 runs (163 atoms): 96 to 949 s each on 16 vCPUs (AMD EPYC, Intel Xeon).", "HSE06 single point, 4 runs (163 atoms): 372 to 1,101 s each on 16 vCPUs (AMD EPYC, Intel Xeon)."]}